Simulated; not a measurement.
{"formula": "C11H10O3N2S", "space_group": "Cm", "property": "electric field gradients and quadrupole couplings", "method": {"name": "r²SCAN+rVV10", "program": "dft", "known_error": "In our tests on 74 crystals, 83 quadrupole couplings of various elements lay typically 10% from the measured ones, and within 25% four times in five, though small ones can be far off."}, "notes": ["The gradients are for atoms at rest. Vzz is the tensor's principal value of largest size. A coupling is the size of eQVzz/h, for the isotope's tabulated quadrupole moment Q (Stone, IAEA, INDC(NDS)-0833, 2021). A site's number counts its element's sites in the structure's order.", "Our tests had no ²H, and no ¹⁴N in a molecule. Where water or a CH₃, NH₃ or NH₄ group turns, a measured coupling is an average, and can be far smaller.", "The remaining notes are on the crystal's structure and ground state.", "In a crystal of molecules, the gap in r²SCAN+rVV10 was typically 35 to 45% narrower than by G₀W₀ in our tests."], "caution": "Some of these results are doubtful; see the notes after them.", "values": {"sites": {"C1": {"Vzz_1e21_V_per_m2": -2.34, "asymmetry": 0.58}, "C2": {"Vzz_1e21_V_per_m2": -2.39, "asymmetry": 0.25}, "C3": {"Vzz_1e21_V_per_m2": 1.25, "asymmetry": 0.14}, "C4": {"Vzz_1e21_V_per_m2": 0.76, "asymmetry": 0.93}, "C5": {"Vzz_1e21_V_per_m2": 3.71, "asymmetry": 0.41}, "C6": {"Vzz_1e21_V_per_m2": 1.06, "asymmetry": 0.95}, "C7": {"Vzz_1e21_V_per_m2": 3.78, "asymmetry": 0.82}, "H1": {"Vzz_1e21_V_per_m2": 2.95, "asymmetry": 0.09, "isotope": "2H", "quadrupole_coupling_size_MHz": 0.204, "highest_NQR_line_MHz": 0.158}, "H2": {"Vzz_1e21_V_per_m2": 2.94, "asymmetry": 0.06, "isotope": "2H", "quadrupole_coupling_size_MHz": 0.203, "highest_NQR_line_MHz": 0.156}, "H3": {"Vzz_1e21_V_per_m2": 2.72, "asymmetry": 0.04, "isotope": "2H", "quadrupole_coupling_size_MHz": 0.188, "highest_NQR_line_MHz": 0.143}, "H4": {"Vzz_1e21_V_per_m2": 2.73, "asymmetry": 0.03, "isotope": "2H", "quadrupole_coupling_size_MHz": 0.189, "highest_NQR_line_MHz": 0.143}, "H5": {"Vzz_1e21_V_per_m2": 2.73, "asymmetry": 0.02, "isotope": "2H", "quadrupole_coupling_size_MHz": 0.189, "highest_NQR_line_MHz": 0.143}, "H6": {"Vzz_1e21_V_per_m2": 2.73, "asymmetry": 0.01, "isotope": "2H", "quadrupole_coupling_size_MHz": 0.188, "highest_NQR_line_MHz": 0.142}, "O1": {"Vzz_1e21_V_per_m2": -18.7, "asymmetry": 0.72, "isotope": "17O", "quadrupole_coupling_size_MHz": 11.6, "highest_NQR_line_MHz": 3.21}, "O2": {"Vzz_1e21_V_per_m2": -15.4, "asymmetry": 0.07, "isotope": "17O", "quadrupole_coupling_size_MHz": 9.54, "highest_NQR_line_MHz": 2.86}, "N1": {"Vzz_1e21_V_per_m2": -8.5, "asymmetry": 0.19, "Vzz_axis": "along c", "isotope": "14N", "quadrupole_coupling_size_MHz": 4.2, "highest_NQR_line_MHz": 3.35}, "N2": {"Vzz_1e21_V_per_m2": -7.14, "asymmetry": 0.34, "Vzz_axis": "at 87° to its shortest bond (to C)", "isotope": "14N", "quadrupole_coupling_size_MHz": 3.53, "highest_NQR_line_MHz": 2.94}, "S": {"Vzz_1e21_V_per_m2": 15.2, "asymmetry": 0.37, "isotope": "33S", "quadrupole_coupling_size_MHz": 25.4, "highest_NQR_line_MHz": 13.0}}}, "structure": {"cell": {"a": 10.587, "b": 9.125, "c": 5.33, "beta": 94.75}, "sites": [["C", "2a", 0, 0, 0], ["C", "2a", 0.0285, 0, 0.7549], ["C", "2a", 0.2065, 0, 0.0647], ["C", "4b", 0.027, 0.4154, 0.3605], ["C", "4b", 0.0525, 0.3817, 0.6437], ["C", "4b", 0.1921, 0.4148, 0.722], ["C", "4b", 0.3952, 0.1278, 0.2581], ["H", "2a", 0.9058, 0, 0.0624], ["H", "2a", 0.9662, 0, 0.5841], ["H", "4b", 0.0158, 0.2772, 0.7036], ["H", "4b", 0.0961, 0.3628, 0.2488], ["H", "4b", 0.2194, 0.3701, 0.9083], ["H", "4b", 0.2545, 0.3672, 0.5908], ["O", "2a", 0.4867, 0, 0.7565], ["O", "4b", 0.3509, 0.2497, 0.2372], ["N", "2a", 0.1016, 0, 0.1761], ["N", "2a", 0.3275, 0, 0.1936], ["S", "2a", 0.1892, 0, 0.7399]], "relaxed_in": "r²SCAN+rVV10", "starting_structure": "a measured one from the Crystallography Open Database"}, "ground_state": {"method": "r²SCAN+rVV10", "program": "dft", "energy_above_hull_meV_per_atom": 242, "magnetic_order": "none"}, "notes_on_the_results": {"notes": ["By Löwdin's projections, N1's p orbital along the axis of Vzz holds 1.58 electrons, and the two across it 1.15 each on average; N2's p orbital along the axis of Vzz holds 1.54 electrons, and the two across it 1.20 each on average. These counts move charge from anions to cations, so they compare only between sites with like neighbours, and to about 0.03 electron. In our tests such counts followed large changes of a gradient, but not always those of about 10%.", "Where the asymmetry is near 1, Vzz's sign and axis say little.", "The remaining notes are on the crystal's structure and ground state.", "Its volume ends 6% smaller than in the measured structure from which it began. The calculation leaves out thermal and zero-point expansion."]}, "run_times": {"this_property": ["r²SCAN+rVV10 single point with electric field gradients (27 atoms, 147 k-points): 15 s on 16 vCPUs (AMD EPYC).", "r²SCAN+rVV10 single point (27 atoms, 147 k-points): 19 s on 16 vCPUs (AMD EPYC).", "Together these used 9.1 vCPU-minutes."]}}